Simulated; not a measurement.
{"formula": "Cs2PbI3Cl", "space_group": "Immm", "property": "band gap", "method": {"name": "HSE06, without phonons or spin–orbit coupling, but for the values that name the coupling", "program": "dft", "known_error": "In our tests on ten halides of Tl or Pb, HSE06 without spin–orbit coupling missed the measured gap by 0.3 eV on average, either way."}, "notes": ["The change that spin–orbit coupling makes to the gap is from HSE06 made self-consistent with it.", "If this is a halide perovskite, its gap with the coupling is far too narrow: in our tests by 0.5 eV with germanium, and in static cubic cells by 1.1 to 2.1 with tin and 1.5 with lead.", "Coordinates of k are in the reciprocal axes of the conventional cell."], "structure": {"cell": {"a": 5.626, "b": 6.191, "c": 19.344}, "sites": [["Cs", "4i", 0, 0, 0.3616], ["Pb", "2a", 0, 0, 0], ["I", "2d", 0.5, 0, 0.5], ["I", "4i", 0, 0, 0.1662], ["Cl", "2b", 0, 0.5, 0.5]], "relaxed_in": "r²SCAN+rVV10", "starting_structure": "a calculated one from the Alexandria database"}, "values": {"band_gap_eV": 2.51, "gap_type": "direct", "valence_top_at": "zone-boundary point k = (0.5, 0.5, 0)", "conduction_bottom_at": "zone-boundary point k = (0.5, 0.5, 0)", "least_direct_gap_eV": 2.51, "band_gap_with_spin_orbit_eV": 1.74, "least_direct_gap_with_spin_orbit_eV": 1.74}, "ground_state": {"method": "r²SCAN+rVV10", "program": "dft", "energy_above_hull_meV_per_atom": 40, "band_gap_eV": 2.22, "band_gap_with_spin_orbit_eV": 1.47, "magnetic_order": "none"}, "run_times": {"this_property": ["HSE06 single point with band energies, 2 runs (7 atoms): 15 s (15 k-points, bands at 1 k-point) and 18 s (32 k-points, bands at 2 k-points) on 16 vCPUs (Intel Xeon).", "HSE06+SOC single point with band energies (7 atoms, 15 k-points, bands at 1 k-point): 45 s on 16 vCPUs (Intel Xeon).", "Together these used 21 vCPU-minutes."]}}